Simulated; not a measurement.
{"formula": "ZrVO2Cl2", "space_group": "Pmm2", "property": "relaxed structure and formation energy", "method": {"name": "r²SCAN+U+rVV10 (U = 1 eV on V)", "program": "dft", "known_error": "On oxides and halides with a U in our tests, it missed measured formation enthalpies by 0.03 eV per atom and volumes by 2% on average. Its competing phases and elements may have used any of our builds. Put on one zero, their energies agreed within 0.13 meV per atom in nine of ten, but about one magnetic run in fifty ended in another state."}, "notes": ["The hull is built from a list of measured and predicted phases of these elements, in the same method. Most of those were relaxed by a learned potential and then loosely by DFT, which in a few left the potential's cell as it was.", "The energies of the metals with a U, and of O₂, F₂ and Cl₂, each have a shift that is fitted to measured formation enthalpies.", "A label such as O1 counts that element's sites, in the structure's order.", "Our list of phases has no other structure of this formula, so none was compared.", "Its gap is called direct or indirect in the zone of the magnetic cell, which is 4 times as large as the crystal's primitive cell and folds its bands.", "In our tests on oxides, the gap in r²SCAN with a U missed measured ones by 0.5 eV on average, and was about as often too wide as too narrow.", "r²SCAN+U+rVV10 can choose the wrong magnetic order, or give one to a crystal that really has none."], "caution": "Some of these results are doubtful; see the notes after them.", "values": {"formation_energy_eV_per_atom": -2.548, "energy_above_hull_meV_per_atom": 182, "band_gap_eV": 1.29, "gap_is_direct": false, "least_direct_gap_eV": 1.31, "density_g_per_cm3": 3.73, "volume_Å3_per_atom": 18.19, "magnetic_order": "antiferromagnetic", "kind_of_order_is_decided_in_this_method": true, "net_moment_μB_per_formula_unit": 0.0, "dimensions_of_bonding": 2, "is_polar": true, "nearest_neighbours_Å": {"Zr–O": 2.08, "V–O": 2.13, "V–Cl": 2.4, "Zr–Cl": 2.57}, "neighbours": {"Zr": "4 O at 2.08 Å and 2 Cl at 2.57 Å [ZrO₄Cl₂ octahedron, angles 80 to 114°]", "V": "4 O (2 at 2.13 and 2 at 2.24 Å) and 2 Cl at 2.40 Å [VO₄Cl₂ octahedron, angles 81 to 102°]", "O1": "2 Zr at 2.08 Å and 2 V at 2.24 Å", "O2": "2 Zr at 2.08 Å and 2 V at 2.13 Å", "Cl1": "2 V at 2.40 Å (93° apart)", "Cl2": "2 Zr at 2.57 Å (85° apart)"}, "shortest_distances_of_other_pairs_Å": {"Zr–V": 3.18, "Zr–Zr": 3.48, "V–V": 3.48}, "lowest_mixture_of_other_formulas": [{"formula": "VCl2", "space_group": "P-3m1", "share_of_atoms": 0.5, "formation_energy_eV_per_atom": -1.623, "structure_is_from": "the Materials Project"}, {"formula": "ZrO2", "space_group": "P2_1/c", "share_of_atoms": 0.5, "formation_energy_eV_per_atom": -3.837, "structure_is_from": "the Materials Project"}], "energy_above_that_mixture_meV_per_atom": 182}, "structure": {"cell": {"a": 3.48, "b": 4.12, "c": 7.612}, "sites": [["Zr", "1a", 0, 0, 0], ["V", "1d", 0.5, 0.5, 0.2204], ["O", "1b", 0, 0.5, 0.0353], ["O", "1c", 0.5, 0, 0.1488], ["Cl", "1b", 0, 0.5, 0.4382], ["Cl", "1c", 0.5, 0, 0.7518]], "relaxed_in": "r²SCAN+U+rVV10 (U = 1 eV on V)", "before_relaxation": {"source": "a calculated one from the Open Quantum Materials Database", "space_group": "Pmm2", "cell": {"a": 3.508, "b": 4.168, "c": 7.682}, "sites": [["Zr", "1a", 0, 0, 0], ["V", "1d", 0.5, 0.5, 0.228], ["O", "1b", 0, 0.5, 0.0381], ["O", "1c", 0.5, 0, 0.1487], ["Cl", "1b", 0, 0.5, 0.4459], ["Cl", "1c", 0.5, 0, 0.7535]]}}, "notes_on_the_results": {"notes": ["DFT reaches this structure both by itself and after a learned potential has taken the relaxation's first steps. No distortion of lower symmetry was looked for, except any that an order of spins or orbitals brings, so the crystal may be unstable against one.", "Through its 4 O and 2 Cl, Zr shares edges with 2 Zr and 4 V, and corners with 2 Zr (Zr–O–Zr 165°). Through its 4 O and 2 Cl, V shares edges with 4 Zr and 2 V, and corners with 2 V (V–O–V 150°).", "The strongest bonds, judged by their lengths, form layers, and the shortest contact between those is Cl–Cl at 3.60 Å.", "The formation energy is relative to ω-Zr (not its usual form), V's fitted energy, O₂'s fitted energy and Cl₂'s fitted energy.", "In its magnetic order, a distortion shifts atoms by up to 0.01 Å, which is averaged out in the structure that is given.", "Occupations of the d shells' natural orbitals, out of 1 for each spin, with U = 1 eV on V: V, majority 0.98 × 2, 0.91, 0.17, 0.15 and minority 0.14, 0.13, 0.05 × 2, 0.04."]}, "run_times": {"relaxation_and_ground_state": ["The learned potential PET-OMat, first guess at the structure, which DFT may not use (6 atoms): 8 s on 4 vCPUs (Intel Xeon).", "r²SCAN+U+rVV10 single point, 20 runs: from 6 s (6 atoms, 80 k-points, spin-polarised) to 47 s (12 atoms, 84 k-points, spin-polarised, light settings) on 4 vCPUs, summing to 6.5 min.", "r²SCAN+U+rVV10 single point, 4 runs (24 atoms, spin-polarised, light settings): from 12 s (45 k-points) to 24 s (48 k-points) on 16 vCPUs (Intel Xeon), summing to 68 s.", "r²SCAN+U+rVV10 relaxation, 9 runs (spin-polarised): from 8 s (6 atoms, 168 k-points, 2 steps) to 48 s (24 atoms, 3×3×3 k-mesh, 7 steps) on 16 vCPUs, summing to 3.3 min.", "r²SCAN+U+rVV10 relaxation (6 atoms, 80 k-points, spin-polarised, 5 steps): 23 s on 4 vCPUs (Intel Xeon).", "r²SCAN+U+rVV10 single point with band energies, 3 runs (24 atoms, 96 k-points, spin-polarised): from 48 s (bands at 17 k-points) to 73 s (bands at 27 k-points) on 16 vCPUs (Intel Xeon), summing to 2.9 min.", "Together these used 2.4 vCPU-hours."]}}